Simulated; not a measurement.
{"formula": "Pb3GeO5", "space_group": "P2_1", "property": "point defect", "of": {"defect": "interstitial O"}, "method": {"name": "r²SCAN supercell at one k-point, searched from several starting structures in PBEsol, corrected for its size, and set against HSE06's band edges", "program": "VASP 6.6.1, with our DFT code for the band edges and the permittivity, and pydefect 0.10.1 for the correction"}, "notes": ["Charges from +2 to −2 were calculated, in a supercell of 72 atoms whose images lie 11.1 Å apart. There, at one mean-value k-point, away from Γ, VASP relaxed 17 defect structures with PBEsol, and then, with r²SCAN, the best at each charge that the defect held. A relaxation stops, often at its first step in the second functional, once it is predicted to gain under 4 meV more in the first or 8 meV in the second, and that gain is counted. One that runs out of steps may have up to 50 meV left. The size correction (after Kumagai and Oba) uses a static permittivity of 12 to 28 by axis.", "The remaining notes are on the crystal's structure and ground state.", "The gap in r²SCAN is typically 20 to 30% too narrow, by our tests.", "With spin–orbit coupling a gap in r²SCAN is usually too narrow, so it needn't be nearer the real one than the gap without."], "caution": "Some of these results are doubtful; see the notes after them.", "values": {"host_band_gap_eV": 3.31, "stable_charges": [2, 1, 0, -2], "further_charges_may_be_stable": true, "transition_levels": [{"charges": "+2/+1", "above_valence_band_eV": 0.72, "below_conduction_band_eV": 2.58}, {"charges": "+1/0", "above_valence_band_eV": 0.73, "below_conduction_band_eV": 2.57}, {"charges": "0/-2", "above_valence_band_eV": 1.45, "below_conduction_band_eV": 1.86}], "formation_energy_with_fermi_level_at_valence_band_top_eV": {"+2": 0.36, "+1": 1.08, "0": 1.82, "-2": 4.71}, "formation_energy_with_fermi_level_in_mid_gap_eV": 1.4, "growth_for_these_energies": {"favours_the_defect": "most", "chemical_potentials_from_elements_at_0_K_eV": {"O": -1.1}, "in_equilibrium_with": ["O₂ gas at 1000 K and 1 bar"]}, "opposite_growth": {"chemical_potentials_from_elements_at_0_K_eV": {"O": -2.51}, "in_equilibrium_with": ["elemental Pb", "solid Pb₅Ge₃O₁₁ from the Materials Project"], "adds_to_formation_energy_eV": 1.41}, "unpaired_electrons": {"+2": 0, "+1": 1, "0": 0, "-2": 0}}, "structure": {"cell": {"a": 5.314, "b": 10.552, "c": 5.543, "beta": 93.17}, "sites": [["Pb", "2a", 0.0058, 0, 0.019], ["Pb", "2a", 0.0146, 0.7332, 0.4953], ["Pb", "2a", 0.476, 0.2487, 0.0526], ["Ge", "2a", 0.4758, 0.0082, 0.5536], ["O", "2a", 0.1248, 0.6936, 0.8933], ["O", "2a", 0.2, 0.5434, 0.4029], ["O", "2a", 0.3332, 0.0691, 0.8109], ["O", "2a", 0.3296, 0.0904, 0.3058], ["O", "2a", 0.4265, 0.8446, 0.5323]], "relaxed_in": "r²SCAN", "starting_structure": "a measured one from the Crystallography Open Database"}, "ground_state": {"method": "r²SCAN", "program": "our DFT code", "energy_above_hull_meV_per_atom": 0, "magnetic_order": "none"}, "notes_on_the_results": {"notes": ["Aligned by the mean electrostatic potential, HSE06's valence-band top lies 0.41 eV below r²SCAN's, and its conduction-band bottom 0.14 eV above r²SCAN's, whose gap is 2.76 eV with the supercell's settings. These values leave out spin–orbit coupling, which narrows the ground state's gap by 0.17 eV. Unless it is said below, a deep level stays put while those edges move, so its depth changes by that edge's shift.", "The level (0/−2) takes more than one electron at once, but there the charge −1 lies 0.09 eV higher with its hole self-trapped (and its self-interaction taken out), so near that a negative U isn't shown.", "At a charge of −2, it has 1 Ge at 1.83 Å and 2 Pb at 2.45 Å, and one O atom has moved 0.7 Å away from it. At a charge of 0, it has 1 Pb at 2.00 Å. At a charge of +1, with one unpaired electron and 65% of the atoms' spin on two O and one Pb, it has 2 Pb at 2.05 to 2.25 Å. At a charge of +2, it has 2 Pb at 2.08 to 2.12 Å.", "From its element at 0 K, whatever else that would form, it costs 1.10 eV less.", "The following capture's numbers are only for information, and aren't settled, since one of its two states is never stable. At a charge of −1 the defect can capture an electron from the conduction-band bottom, which frees 1.95 eV. The atoms then move, by 8.6 amu^½ Å in mass-weighted distance, and give 0.95 eV to phonons, so the emission peaks at 1.00 eV. Of that relaxation, 0.29 eV is the correction for the cell's size, mostly for the ions' polarisation beyond it. The motion and its forces are only those within the cell. By the forces that set off that motion, the phonons' mean energy is 48 meV, and so the Huang–Rhys factor is 20. That makes the band 0.50 eV wide at half its height in the cold, and 0.59 eV at 300 K. The two states' parabolas cross 0.26 eV up, which is the classical barrier to capture without light. Any error in HSE06's gap passes into these energies. This capture is at the level (−1/−2), 1.36 eV above the valence-band top and 1.95 eV below the conduction-band bottom. That isn't among the levels above, since the state at a charge of −1 misses being stable by 0.09 eV where it comes nearest. In that state the hole traps itself. 32% of its orbital is on one O, with 24% on one Pb and 20% in all on three more O, up to 4.5 Å away. The first O's bond to Ge, of 1.83 Å, lengthens by 0.13 Å, and its 2 bonds to Pb, of 2.45 Å, change by between −0.19 and +0.15 Å. The O moves 0.65 Å relative to those neighbours.", "With the Fermi level at the valence-band top, the formation energy is 3.35 eV at a charge of −1. By these runs that charge is never stable.", "O₂ is taken as no richer than at 1000 K and 1 bar, and all else is at 0 K. With the Fermi level less than 0.95 eV below the conduction-band bottom its energy is below zero, so it would form until it had pushed the Fermi level back.", "The charge +1 is stable by only 0.01 eV, which is within this method's error, so it may not be stable at all. Each charge's spin was chosen at a k-point that splits degenerate levels, and in PBEsol unless another came close there, so a higher one may be the true one. Only its likeliest places were calculated, so a lower one may have been missed. Only the nearest neighbours are listed, so longer bonds may be left out. In such a compound of Pb, HSE06's gap may be too wide as well as too narrow, and the levels' depths err with it. The edges' error also passes into the formation energies of charged states, and of those with a shallow or localised carrier.", "The remaining notes are on the crystal's structure and ground state.", "Learned potentials relaxed some other structures of this formula and put them higher, and DFT didn't calculate them, so one may still be lower."], "on_the_method": {"known_error": "This sort of defect wasn't checked systematically, but donors' levels deeper than 0.1 eV were 0.4 eV from measured ones on average, and anion vacancies' 0.6 eV; formation energies were 0.5 eV off for Schottky and Frenkel pairs, nearly all in halides, and a like calculation of neutral oxygen vacancies was 0.8 eV off."}}, "run_times": {"this_property": ["Our DFT code, r²SCAN single point (18 atoms, 36 k-points): 20 s on 4 vCPUs (Intel Xeon 6975P-C).", "Our DFT code, HSE06 single point with band energies (18 atoms, 45 k-points, bands at 2 k-points): 2.7 min on 16 vCPUs (AMD EPYC).", "Our DFT code, r²SCAN single point with band energies (18 atoms, 64 k-points, bands at 4 k-points): 16 s on 4 vCPUs (AMD EPYC).", "Our DFT code, r²SCAN DFPT Γ-point phonons, permittivity and Born charges with their ground state (18 atoms, 48 k-points, further k-points of its own for the field's response): 83 s on 16 vCPUs (AMD EPYC).", "pydefect, finite-size charge corrections, 25 runs: 2 to 4 s each on 4 vCPUs, summing to 70 s.", "Its runs, timed or not, include those on the perfect crystal, and any on an element, but not those behind its hull of competing phases."]}}